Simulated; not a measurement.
{"formula": "Nb2MoIr", "space_group": "P4/mmm", "property": "optical response and colour of a metal", "method": {"name": "r²SCAN", "program": "dft", "known_error": "In our tests on 21 metals, its reflectance near 633 nm missed the measured one by 4 percentage points in the median, but by 19 to 28 in copper, TiN and AuAl₂, and in an earlier test by 38 in VN."}, "notes": ["The spectrum is that of independent particles, without local fields or spin–orbit coupling. The free electrons' damping isn't calculated, but taken as 0.1 eV. The transitions between bands are smeared by 0.1 eV, and their lifetimes, which would smooth peaks and dips, are left out.", "A reflectance is a flat surface's at normal incidence, and the colour is that of its mirror reflection in daylight. They and ε are means over polarisations. The film is free-standing and has that mean ε, and the sunlight is AM1.5G. The sphere is far smaller than the wavelength, and a value for a range is a mean over photon energy. The dip is the lowest clear local minimum from 390 to 750 nm, and its place is only rough.", "The lowest plasmon is taken as the first energy at which ε₁ rises through zero with an ε₂ under 2, or under 5 if that zero is sharp. The strongest peak of energy loss can lie far higher. Over 8 eV ε₁ often grazes zero, so the plasmon can be many eV wide, and another zero could have counted. Its energy hasn't been tested against measurement."], "values": {"unscreened_plasma_energy_of_free_electrons_eV": 5.81, "least_unscreened_plasma_energy_over_polarisations_eV": 5.54, "polarisation_of_plasmon_and_onset": "along c", "lowest_plasmon_eV": 11.81, "interband_onset_eV": null, "reflectance_percent": {"450 nm": 58, "550 nm": 63, "633 nm": 69, "650 nm": 69}, "permittivity_at_633_nm": {"ε1": -11, "ε2": 39}, "dip_in_reflectance": {"wavelength_nm": 390, "reflectance_percent": 55}, "interband_ε2": {"0.5 eV": 52, "0.75 eV": 46, "1 eV": 36, "1.25 eV": 32, "1.5 eV": 51, "2 eV": 36, "3 eV": 22, "5 eV": 16}, "plasmonic_quality_−ε1/ε2_at_633_nm": 0.28, "colour_CIELAB": {"L*": 84, "a*": 2, "b*": 5, "C*": 6}, "sunlight_absorbed_by_an_opaque_piece_percent": 35, "daylight_through_a_10_nm_film_percent": 13, "width_of_hyperbolic_range_eV": 0.0, "absorption_of_a_small_sphere_in_water_um2_per_um3": {"400 to 700 nm": 9.9, "700 to 1350 nm": 2.9}, "mean_interband_ε2_from_800_to_2500_nm": 41}, "structure": {"cell": {"a": 4.46, "c": 3.295}, "sites": [["Nb", "2e", 0, 0.5, 0.5], ["Mo", "1a", 0, 0, 0], ["Ir", "1c", 0.5, 0.5, 0]], "relaxed_in": "r²SCAN", "starting_structure": "a calculated one from the Alexandria database"}, "ground_state": {"method": "r²SCAN", "program": "dft", "energy_above_hull_meV_per_atom": 50, "magnetic_order": "none"}, "notes_on_the_results": {"notes": ["The free electrons' plasma energy is 5.81 eV (5.5 across c and 6.3 along c). The plasmon is given for light polarised along c, where the crystal conducts best. That polarisation's ε₁ first rises through zero at 1.21 eV, but with an ε₂ of 42 that is too damped to count as a plasmon. The lowest zero that is sharp, or has little loss, is the plasmon at 11.81 eV.", "Up to 8 eV, the mean ε₂ of the transitions between bands has a local peak of 61 at 1.6 eV. For light polarised along c, the ε₂ of the transitions between bands is already over 1 at 0.3 eV, the lowest energy that is looked at, so no onset is given. A clear window, in which it stays under 1 just above the plasmon, is looked for only where the plasmon lies under 5 eV.", "At 633 nm, depending on the polarisation, it reflects 69% across c and 67% along c, a contrast of 2 points.", "The absorption of a small sphere of it in water has no strong, clear peak between 0.5 and 5 eV, but rises to 32 μm² per μm³ by 5 eV. The sphere's plasmon needs ε₁ near −3.5 and a small ε₂.", "From 3.15 eV to 3.61 eV, ε₁ is negative for one polarisation and positive for another, and that is the widest of several such stretches. But to count as hyperbolic it has to be larger in size than ε₂ in both, and no such range is 0.05 eV wide. Within that stretch it comes nearest at 3.44 eV, where ε is 0.89 + 22i across c and −2.8 + 22i along c."]}, "run_times": {"this_property": ["r²SCAN single point with independent-particle optics (4 atoms, 882 k-points, 441-point k-mesh for the optics, 73 bands, k·p interpolation between the k-points): 33 s on 4 vCPUs (AMD EPYC)."]}}